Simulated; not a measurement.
{"formula": "Mg2Ru5GeB2", "space_group": "P4/mbm", "property": "Bader charges", "method": {"name": "r²SCAN, with Bader's analysis of the density", "program": "our DFT code", "known_error": "In our tests on over 100 crystals, our DFT code's and VASP's mean charges of an element differed by 0.01 e in the median, and by about 0.3 e at most, in perchlorates, where our DFT code's match a calculation with all the electrons."}, "notes": ["A Bader charge is not an oxidation state: in a salt it's usually smaller, and in an alloy it also counts how the atoms share the space.", "Our own script averages the atoms' charges, and gives any maximum of the density on a bond between two like atoms of a non-metal or metalloid to those atoms.", "Electrons between the atoms, as in an electride, count as an atom's unless the density has a maximum there."], "caution": "The crystal's structure or ground state is in some doubt; see the notes after the results.", "structure": {"cell": {"a": 9.305, "c": 2.936}, "sites": [["Mg", "4g", 0.1759, 0.6759, 0], ["Ru", "2c", 0, 0.5, 0.5], ["Ru", "8j", 0.0686, 0.2129, 0.5], ["Ge", "2a", 0, 0, 0], ["B", "4g", 0.3739, 0.8739, 0]], "relaxed_in": "r²SCAN", "starting_structure": "a calculated one from the Alexandria database"}, "values": {"mean_charges_e": {"Mg": 1.63, "Ru": -0.56, "Ge": 0.12, "B": -0.29}, "mean_basin_volumes_Å3": {"Mg": 5.2, "Ru": 17.6, "Ge": 12.8, "B": 7.9}}, "ground_state": {"method": "r²SCAN", "program": "our DFT code", "energy_above_hull_meV_per_atom": 56, "magnetic_order": "antiferromagnetic", "kind_of_order_is_decided_in_this_method": false}, "notes_on_the_results": {"notes": ["The remaining notes are on the crystal's structure and ground state.", "The magnetic order is undecided, since the lowest states are too close to rank with confidence. DFT often gives a metal weak moments that the real one lacks, so this one's may not be real."]}, "run_times": {"this_property": ["Our DFT code, r²SCAN single point with Bader charges (40 atoms, 180 k-points, spin-polarised): 3.3 min on 16 vCPUs (Intel Xeon)."]}}